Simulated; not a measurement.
{"material": "Immm V₃B₄(001) on Fm-3m TaC(100)", "family": "joints between two conductors", "design": {"substrate": "TaC", "film": "V3B4", "fit": 1}, "method": "One abrupt interface between two stoichiometric slabs in vacuum, at 0 K, with the film strained to the substrate. Indices are on the axes of each space group's standard setting. Each crystal was relaxed beforehand in r²SCAN+rVV10 in VASP. The learned potential PET-MAD ranked its faces and endings, and with D3 chose the arrangement, and but for magnetic metals and some other magnets set the film's thinning and inner displacements and each slab's far face, which DFT holds as they are. r²SCAN+rVV10 in our DFT code (PAW, 480 eV, dipole correction) relaxed up to 6 Å on each side of the interface, and the same atoms of each slab alone, for up to three pairs of endings. The values are those of the pair with the highest work of separation less the cost of its two cuts, which is the potential's less what the bare slabs gain in DFT.", "check_against_measurements": {"summary": "The works were compared with published values for 30 pairs. The 6 pairs of solid elements, whose values rest on estimated surface energies, were 0.27 J/m² off (root mean square), but the 24 of a metal on a carbide, nitride or boride, mostly measured as liquid drops and then raised by 28% (the median by which the solid metals' calculated surface energies exceed their liquids' measured surface tensions), were 1.3 J/m² too high on average, and their differences hardly beat predicting none (1.15 against 1.26 J/m²). The work functions of 41 faces, nearly all of elements, were 0.31 eV off, and 0.11 eV too low on average. Works between other compounds, and the distance, are unchecked. About a fifth of the library was added after this comparison: most of its magnets, ordered alloys and semimetals, every crystal of over 24 atoms, and those with Pr, Nd or a noble gas.", "properties": {"work of separation": {"bar": "missed, with an error in a change of 1.18 J/m², against a bar of 0.45 and 1.44 for predicting no change", "least_change_taken_as_resolved": "1.45 J/m²"}, "contact potential": {"bar": "missed, with an error in a change of 0.41 eV, against a bar of 0.30 and 0.82 for predicting no change", "least_change_taken_as_resolved": "0.45 eV"}}}, "warnings": ["Nothing tests how far the two crystals would react in time, or whether this interface could be grown. Other faces, endings or oxygen contents can give very different values."], "caution": "Some of these results are doubtful; see the notes after them.", "substrate": {"formula": "TaC", "space_group": "Fm-3m", "lattice_lengths_A": [4.455, 4.455, 4.455], "face": "(100)", "cells_in_the_ending": 1, "outer_planes_before_relaxing": "TaC, TaC at 2.2 Å", "on_the_relaxed_bare_face": "each element's outermost atom lies at a depth of 0.0 Å for C and 0.2 Å for Ta", "bare_work_function_eV": 3.59}, "film": {"formula": "V3B4", "space_group": "Immm", "lattice_lengths_A": [2.967, 3.022, 13.148], "face": "(001)", "cells_in_the_ending": 1, "outer_planes_before_relaxing": "V, B at 0.7 Å, B at 1.6 Å, V at 2.5 Å", "on_the_relaxed_bare_face": "each element's outermost atom lies at a depth of 0.0 Å for V and 0.6 Å for B", "note": "The lattice lengths are the unstrained crystal's, and the bare levels the strained film's.", "bare_work_function_eV": 4.14}, "fit": "9 cells of V₃B₄(001) on 8 of TaC(100), with [010] along [001], in 79.4 Å² and 222 atoms; the film is strained by +0.1% and −1.7% in the plane and +0.5% along its normal", "values": {"work_of_separation_J_per_m2": 3.56, "shortest_distance_across_A": 1.66, "contact_potential_eV": 0.55}, "standard_errors": {}, "definitions": {"work_of_separation_J_per_m2": "The energy to part the interface into two relaxed slabs, with the film still strained.", "shortest_distance_across_A": "The shortest distance between an atom of the substrate and one of the film.", "contact_potential_eV": "The film's work function less the substrate's, on the bare faces that join."}, "search": ["the learned potential PET-MAD, with D3's dispersion, relaxed 32 placings, and has a work of separation of 3.86 J/m² for this one", "TaC ends, before relaxing and in one cell of its face, in TaC, TaC at 2.2 Å", "V₃B₄ ends, before relaxing and in one cell of its face, in V, B at 0.7 Å, B at 1.6 Å, V at 2.5 Å"], "other_endings": [], "bonding": "shortest distance across 1.66 Å (B–C, the film's atom first); contacts within 1.17 times their covalent radii and 0.7 Å of both atoms' shortest: B–C 1.3 per nm² at 1.66 Å, V–C 16.4 per nm² at 2.09–2.41 Å, V–Ta 15.1 per nm² at 2.56–2.76 Å, B–Ta 5.0 per nm² at 2.88–2.91 Å", "structure": {"cell_A": [[6.301, 6.301, 0.0], [-6.301, 6.301, 0.0], [0.0, 0.0, 38.4]], "symbols": "Ta C Ta C Ta C Ta C Ta C Ta C Ta C Ta C Ta C Ta C Ta C Ta C Ta C Ta C Ta C Ta C Ta C Ta C Ta C Ta C Ta C Ta C Ta C Ta C Ta C Ta C Ta C Ta C Ta C Ta C Ta C Ta C Ta C Ta C Ta C Ta C Ta C Ta C Ta C Ta C Ta C Ta C Ta C Ta C Ta C Ta C Ta C Ta C V B B V B B V V B B V B B V V B B V B B V V B B V B B V V B B V B B V V B B V B B V V B B V B B V V B B V B B V V B B V B B V V B B V B B V V B B V B B V V B B V B B V V B B V B B V V B B V B B V V B B V B B V V B B V B B V V B B V B B V V B B V B B V", "substrate_atoms": 96, "positions_from_the_learned_potential_A": [[-1.57, 4.73, 7.04], [-3.15, 6.3, 6.82], [-3.15, 3.15, 9.18], [-1.57, 4.73, 9.1], [-1.58, 4.73, 11.35], [-0.0, 3.15, 11.35], [3.15, 9.44, 13.58], [-1.57, 4.72, 13.57], [-1.57, 4.72, 15.69], [3.16, 9.44, 15.83], [3.05, 9.4, 18.01], [-1.75, 4.9, 19.24], [-1.57, 7.88, 7.04], [-3.15, 9.45, 6.82], [-3.15, 6.3, 9.18], [-1.57, 7.88, 9.1], [-1.58, 7.88, 11.35], [-0.0, 6.3, 11.35], [-3.15, 6.3, 13.56], [-1.58, 7.87, 13.56], [-1.56, 7.8, 15.78], [-3.16, 6.31, 15.78], [-3.22, 6.37, 17.92], [-1.56, 7.84, 18.05], [-4.72, 7.88, 7.04], [0.0, 3.15, 6.82], [-6.3, 6.3, 9.18], [-4.72, 7.88, 9.1], [1.58, 1.58, 11.35], [-3.15, 6.3, 11.35], [6.29, 6.31, 13.54], [-4.73, 7.87, 13.58], [1.54, 1.61, 15.8], [-6.3, 6.3, 15.74], [0.03, 12.48, 17.85], [1.56, 1.6, 18.22], [1.58, 4.73, 7.04], [0.0, 6.3, 6.82], [0.0, 3.15, 9.18], [1.58, 4.73, 9.1], [1.58, 4.73, 11.35], [3.15, 3.15, 11.35], [0.01, 3.14, 13.58], [1.57, 4.73, 13.61], [1.52, 4.71, 15.88], [-0.01, 3.16, 15.86], [0.06, 3.09, 18.07], [1.54, 4.69, 18.21], [1.58, 7.88, 7.04], [0.0, 9.45, 6.82], [0.0, 6.3, 9.18], [1.58, 7.88, 9.1], [1.58, 7.88, 11.35], [3.15, 6.3, 11.35], [0.01, 6.3, 13.58], [1.58, 7.87, 13.58], [1.6, 7.85, 15.79], [0.01, 6.29, 15.83], [0.06, 6.41, 18.02], [1.56, 7.9, 18.22], [-4.72, 4.73, 7.04], [-6.3, 6.3, 6.82], [0.0, 9.45, 9.18], [-4.72, 4.73, 9.1], [1.58, 11.03, 11.35], [3.15, 9.45, 11.35], [0.0, 9.45, 13.52], [-4.73, 4.73, 13.56], [-4.65, 4.71, 15.78], [0.0, 9.45, 15.71], [-0.05, 9.5, 17.78], [-4.69, 4.71, 18.05], [-1.57, 11.03, 7.04], [3.15, 6.3, 6.82], [-3.15, 9.45, 9.18], [-1.57, 11.03, 9.1], [4.73, 4.73, 11.35], [-0.0, 9.45, 11.35], [3.14, 3.16, 13.55], [-1.58, 11.02, 13.54], [4.7, 4.75, 15.73], [-3.15, 9.44, 15.75], [-3.03, 9.42, 17.86], [4.72, 4.73, 18.01], [-1.57, 1.58, 7.04], [-3.15, 3.15, 6.82], [3.15, 6.3, 9.18], [-1.57, 1.58, 9.1], [4.73, 7.88, 11.35], [6.3, 6.3, 11.35], [3.16, 6.3, 13.55], [-1.58, 1.58, 13.61], [-1.56, 1.63, 15.88], [3.15, 6.3, 15.75], [3.19, 6.27, 17.87], [-1.54, 1.61, 18.21], [-1.8, 9.14, 31.58], [-1.8, 7.03, 31.05], [-2.85, 8.09, 30.09], [-0.74, 8.09, 29.19], [-2.85, 8.09, 28.35], [-1.79, 7.04, 27.42], [0.3, 7.04, 26.74], [0.31, 9.14, 25.1], [0.3, 7.04, 24.43], [-0.75, 8.09, 23.5], [-2.85, 8.09, 22.63], [-0.76, 8.08, 21.76], [0.28, 6.99, 20.9], [-1.79, 7.05, 20.11], [0.3, 11.24, 31.58], [0.3, 9.14, 31.05], [-0.75, 10.19, 30.09], [1.36, 10.19, 29.19], [-0.75, 10.19, 28.35], [0.31, 9.14, 27.42], [2.4, 9.14, 26.74], [-3.89, 4.94, 25.1], [2.41, 9.14, 24.43], [1.36, 10.19, 23.49], [-0.74, 10.18, 22.63], [1.37, 10.21, 21.76], [2.45, 9.16, 20.89], [0.42, 9.03, 20.22], [-3.9, 7.04, 31.58], [-3.9, 4.93, 31.05], [-4.95, 5.99, 30.09], [-2.84, 5.99, 29.19], [-4.95, 5.99, 28.35], [-3.9, 4.94, 27.42], [-1.8, 4.94, 26.74], [-1.79, 7.04, 25.1], [-1.8, 4.94, 24.44], [-2.85, 5.99, 23.49], [-4.95, 5.99, 22.62], [-2.85, 6.0, 21.76], [-1.79, 4.94, 20.89], [-3.9, 4.93, 20.11], [0.3, 7.04, 31.58], [0.3, 4.93, 31.05], [-0.75, 5.99, 30.09], [1.36, 5.99, 29.19], [-0.75, 5.99, 28.35], [0.31, 4.94, 27.42], [2.4, 4.94, 26.74], [2.41, 7.04, 25.1], [2.41, 4.94, 24.43], [1.36, 5.99, 23.51], [-0.75, 5.99, 22.64], [1.36, 5.97, 21.77], [2.43, 4.95, 20.89], [0.31, 4.9, 20.18], [2.4, 9.14, 31.58], [2.4, 7.03, 31.05], [1.35, 8.09, 30.09], [3.46, 8.09, 29.19], [1.36, 8.09, 28.35], [2.41, 7.04, 27.42], [4.51, 7.04, 26.74], [-1.79, 2.84, 25.1], [4.51, 7.03, 24.43], [3.46, 8.09, 23.51], [1.36, 8.09, 22.64], [3.47, 8.09, 21.77], [4.49, 7.01, 20.89], [2.34, 7.11, 20.19], [-1.8, 4.94, 31.58], [-1.8, 2.83, 31.05], [-2.85, 3.89, 30.09], [-0.74, 3.89, 29.19], [-2.85, 3.89, 28.35], [-1.79, 2.84, 27.42], [0.3, 2.84, 26.74], [0.31, 4.94, 25.1], [0.31, 2.84, 24.44], [-0.75, 3.89, 23.51], [-2.84, 3.89, 22.64], [-0.75, 3.89, 21.8], [0.28, 2.86, 20.92], [-1.76, 2.84, 20.18], [2.4, 4.94, 31.58], [2.4, 2.83, 31.05], [1.35, 3.89, 30.09], [3.46, 3.89, 29.19], [1.36, 3.89, 28.35], [2.41, 2.84, 27.42], [-1.8, 9.14, 26.74], [4.51, 4.94, 25.1], [-1.79, 9.14, 24.43], [3.46, 3.89, 23.49], [1.36, 3.89, 22.65], [3.46, 3.89, 21.75], [-1.79, 9.14, 20.85], [2.29, 2.84, 20.18], [4.5, 7.04, 31.58], [4.51, 4.93, 31.05], [3.46, 5.99, 30.09], [5.56, 5.99, 29.19], [3.46, 5.99, 28.35], [4.51, 4.94, 27.42], [0.3, 11.24, 26.74], [0.31, 0.74, 25.1], [0.31, 11.24, 24.43], [5.56, 5.98, 23.49], [3.46, 5.98, 22.63], [5.56, 5.98, 21.75], [0.3, 11.24, 20.85], [4.55, 4.89, 20.08], [0.3, 2.84, 31.58], [0.3, 0.73, 31.05], [-0.75, 1.79, 30.09], [1.36, 1.79, 29.19], [-0.75, 1.79, 28.35], [0.31, 0.74, 27.42], [-3.9, 7.04, 26.74], [2.41, 2.84, 25.1], [-3.89, 7.04, 24.43], [1.36, 1.79, 23.51], [-0.75, 1.79, 22.65], [1.35, 1.79, 21.79], [-3.89, 7.04, 20.88], [0.3, 0.86, 20.18]], "relaxed_positions_A": [[-1.57, 4.73, 7.04], [-3.15, 6.3, 6.82], [-3.15, 3.15, 9.18], [-1.57, 4.73, 9.1], [-1.58, 4.73, 11.35], [0.0, 3.15, 11.35], [3.19, 9.49, 13.6], [-1.58, 4.73, 13.57], [-1.57, 4.73, 15.74], [3.15, 9.45, 15.84], [3.06, 9.37, 18.04], [-1.57, 4.71, 19.28], [-1.57, 7.88, 7.04], [-3.15, 9.45, 6.82], [-3.15, 6.3, 9.18], [-1.57, 7.88, 9.1], [-1.58, 7.88, 11.35], [0.0, 6.3, 11.35], [-3.11, 6.25, 13.61], [-1.58, 7.87, 13.57], [-1.58, 7.82, 15.82], [-3.16, 6.31, 15.84], [-3.24, 6.39, 18.07], [-1.58, 7.84, 18.13], [-4.72, 7.88, 7.04], [0.0, 3.15, 6.82], [-6.3, 6.3, 9.18], [-4.72, 7.88, 9.1], [1.58, 1.58, 11.35], [-3.15, 6.3, 11.35], [6.27, 6.27, 13.59], [-4.72, 7.87, 13.58], [1.58, 1.57, 15.76], [-6.29, 6.31, 15.75], [-0.06, 12.55, 17.83], [1.58, 1.57, 18.29], [1.58, 4.73, 7.04], [0.0, 6.3, 6.82], [0.0, 3.15, 9.18], [1.58, 4.73, 9.1], [1.58, 4.73, 11.35], [3.15, 3.15, 11.35], [-0.04, 3.2, 13.6], [1.57, 4.73, 13.57], [1.51, 4.73, 15.82], [0.01, 3.14, 15.84], [0.09, 3.06, 18.06], [1.54, 4.73, 18.12], [1.58, 7.88, 7.04], [0.0, 9.45, 6.82], [0.0, 6.3, 9.18], [1.58, 7.88, 9.1], [1.58, 7.88, 11.35], [3.15, 6.3, 11.35], [-0.03, 6.26, 13.6], [1.57, 7.88, 13.57], [1.58, 7.87, 15.78], [0.0, 6.3, 15.84], [0.09, 6.39, 18.04], [1.58, 7.88, 18.26], [-4.72, 4.73, 7.04], [-6.3, 6.3, 6.82], [0.0, 9.45, 9.18], [-4.72, 4.73, 9.1], [1.58, 11.03, 11.35], [3.15, 9.45, 11.35], [-0.03, 9.49, 13.6], [-4.72, 4.73, 13.57], [-4.67, 4.73, 15.82], [0.01, 9.44, 15.76], [-0.05, 9.5, 17.84], [-4.69, 4.73, 18.13], [-1.57, 11.03, 7.04], [3.15, 6.3, 6.82], [-3.15, 9.45, 9.18], [-1.57, 11.03, 9.1], [4.73, 4.73, 11.35], [0.0, 9.45, 11.35], [3.18, 3.18, 13.59], [-1.57, 11.03, 13.54], [4.72, 4.73, 15.74], [-3.16, 9.44, 15.75], [-3.1, 9.51, 17.84], [4.73, 4.73, 18.03], [-1.57, 1.58, 7.04], [-3.15, 3.15, 6.82], [3.15, 6.3, 9.18], [-1.57, 1.58, 9.1], [4.73, 7.88, 11.35], [6.3, 6.3, 11.35], [3.18, 6.27, 13.59], [-1.58, 1.58, 13.57], [-1.58, 1.64, 15.82], [3.14, 6.31, 15.76], [3.2, 6.25, 17.84], [-1.58, 1.61, 18.12], [-1.57, 8.91, 31.64], [-1.57, 6.81, 31.1], [-2.62, 7.86, 30.14], [-0.52, 7.86, 29.24], [-2.62, 7.86, 28.4], [-1.57, 6.81, 27.47], [0.53, 6.81, 26.79], [0.53, 8.91, 25.15], [0.54, 6.81, 24.47], [-0.52, 7.86, 23.54], [-2.61, 7.86, 22.68], [-0.53, 7.86, 21.79], [0.5, 6.78, 20.9], [-1.58, 6.79, 20.19], [0.53, 11.01, 31.64], [0.53, 8.91, 31.1], [-0.52, 9.96, 30.14], [1.58, 9.96, 29.24], [-0.52, 9.96, 28.4], [0.53, 8.91, 27.47], [2.63, 8.91, 26.79], [-3.67, 4.71, 25.15], [2.63, 8.91, 24.47], [1.58, 9.96, 23.54], [-0.51, 9.96, 22.67], [1.59, 9.98, 21.79], [2.66, 8.94, 20.9], [0.62, 8.83, 20.23], [-3.67, 6.81, 31.64], [-3.67, 4.71, 31.1], [-4.72, 5.76, 30.14], [-2.62, 5.76, 29.24], [-4.72, 5.76, 28.4], [-3.67, 4.71, 27.47], [-1.57, 4.71, 26.79], [-1.57, 6.81, 25.15], [-1.57, 4.71, 24.48], [-2.61, 5.76, 23.55], [-4.72, 5.75, 22.68], [-2.62, 5.76, 21.82], [-1.57, 4.71, 20.93], [-3.65, 4.72, 20.19], [0.53, 6.81, 31.64], [0.53, 4.71, 31.1], [-0.52, 5.76, 30.14], [1.58, 5.76, 29.24], [-0.52, 5.76, 28.4], [0.53, 4.71, 27.47], [2.63, 4.71, 26.79], [2.63, 6.81, 25.15], [2.63, 4.71, 24.47], [1.58, 5.76, 23.54], [-0.52, 5.76, 22.69], [1.58, 5.74, 21.79], [2.66, 4.72, 20.89], [0.52, 4.7, 20.19], [2.63, 8.91, 31.64], [2.63, 6.81, 31.1], [1.58, 7.86, 30.14], [3.68, 7.86, 29.24], [1.58, 7.86, 28.4], [2.63, 6.81, 27.47], [4.73, 6.81, 26.79], [-1.57, 2.61, 25.15], [4.73, 6.81, 24.47], [3.68, 7.86, 23.54], [1.58, 7.86, 22.67], [3.7, 7.86, 21.79], [4.72, 6.79, 20.89], [2.55, 6.9, 20.23], [-1.57, 4.71, 31.64], [-1.57, 2.61, 31.1], [-2.62, 3.66, 30.14], [-0.52, 3.66, 29.24], [-2.62, 3.66, 28.4], [-1.57, 2.61, 27.47], [0.53, 2.61, 26.79], [0.53, 4.71, 25.15], [0.53, 2.61, 24.47], [-0.52, 3.66, 23.55], [-2.61, 3.66, 22.69], [-0.51, 3.66, 21.82], [0.52, 2.63, 20.89], [-1.55, 2.63, 20.19], [2.63, 4.71, 31.64], [2.63, 2.61, 31.1], [1.58, 3.66, 30.14], [3.68, 3.66, 29.24], [1.58, 3.66, 28.4], [2.63, 2.61, 27.47], [-1.57, 8.91, 26.79], [4.73, 4.71, 25.15], [-1.57, 8.91, 24.47], [3.69, 3.66, 23.53], [1.59, 3.67, 22.68], [3.69, 3.67, 21.78], [-1.55, 8.93, 20.89], [2.57, 2.54, 20.23], [4.73, 6.81, 31.64], [4.73, 4.71, 31.1], [3.68, 5.76, 30.14], [5.78, 5.76, 29.24], [3.68, 5.76, 28.4], [4.73, 4.71, 27.47], [0.53, 11.01, 26.79], [0.53, 0.51, 25.15], [0.53, 11.01, 24.47], [5.78, 5.76, 23.53], [3.68, 5.76, 22.67], [5.78, 5.76, 21.77], [0.51, 11.0, 20.89], [4.73, 4.72, 20.12], [0.53, 2.61, 31.64], [0.53, 0.51, 31.1], [-0.52, 1.56, 30.14], [1.58, 1.56, 29.24], [-0.52, 1.56, 28.4], [0.53, 0.51, 27.47], [-3.67, 6.81, 26.79], [2.63, 2.61, 25.15], [-3.67, 6.81, 24.47], [1.58, 1.56, 23.54], [-0.52, 1.56, 22.68], [1.59, 1.56, 21.82], [-3.65, 6.8, 20.89], [0.61, 0.58, 20.23]], "largest_force_eV_per_A": 0.073}, "notes_on_the_results": {"warnings": ["The joined cell has rearranged, moving an atom of C in TaC by 1.2 Å, and another search could end elsewhere."]}, "run_times": ["structure search with the learned potential PET-MAD and D3 (222 atoms): 226 s on 16 vCPUs (AMD EPYC).", "r²SCAN+rVV10 relaxation of a slab in our DFT code, 3 runs (96 to 222 atoms): 47 to 1,468 s each on 16 vCPUs (AMD EPYC, Intel Xeon).", "r²SCAN+rVV10 single point of a slab in our DFT code, 3 runs (96 to 222 atoms): 28 to 670 s each on 16 vCPUs (AMD EPYC, Intel Xeon)."]}